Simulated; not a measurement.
{"formula": "AcScF6", "space_group": "R-3", "property": "point defect", "of": {"defect": "interstitial Sc"}, "method": {"name": "r²SCAN supercell at one k-point, searched from several starting structures in PBEsol, corrected for its size, and set against HSE06's band edges", "program": "VASP 6.6.1, with our DFT code for the band edges and the permittivity, and pydefect 0.10.1 for the correction", "known_error": "This sort of defect wasn't checked systematically, but donors' levels deeper than 0.1 eV were 0.4 eV from measured ones on average, and anion vacancies' 0.6 eV; formation energies were 0.5 eV off for Schottky and Frenkel pairs, nearly all in halides, and a like calculation of neutral oxygen vacancies was 0.8 eV off."}, "notes": ["Charges from +3 to −1 were calculated, in a supercell of 48 atoms whose images lie 10.6 Å apart. There, at one mean-value k-point, away from Γ, VASP relaxed 14 defect structures with PBEsol, and then, with r²SCAN, the best at each charge that the defect held. A relaxation stops, often at its first step in the second functional, once it is predicted to gain under 4 meV more in the first or 8 meV in the second, and that gain is counted. One that runs out of steps may have up to 50 meV left. The size correction (after Kumagai and Oba) uses a static permittivity of 6.7 to 7.2 by axis.", "The band edges are HSE06's, by our DFT code, 9.0 eV apart. Aligned by the mean electrostatic potential, HSE06's valence-band top lies 1.04 eV below r²SCAN's, and its conduction-band bottom 0.19 eV above r²SCAN's, whose gap is 7.80 eV with the supercell's settings. These values leave out spin–orbit coupling, which narrows the ground state's gap by 0.09 eV. Unless it is said below, a deep level stays put while those edges move, so its depth changes by that edge's shift.", "Each charge's spin was chosen at a k-point that splits degenerate levels, and in PBEsol unless another came close there, so a higher one may be the true one. Only its likeliest places were calculated, so a lower one may have been missed. Only the nearest neighbours are listed, so longer bonds may be left out.", "The remaining notes are on the crystal's structure and ground state.", "The gap of a halide in r²SCAN is typically 25 to 35% too narrow, by our tests."], "caution": "Some of these results are doubtful; see the notes after them.", "values": {"stable_charges": null, "transition_levels": null, "formation_energy_with_fermi_level_at_valence_band_top_eV": null, "formation_energy_with_fermi_level_in_mid_gap_eV": null}, "structure": {"cell": {"a": 6.074, "c": 15.434}, "sites": [["Sc", "3a", 0, 0, 0], ["Ac", "3b", 0, 0, 0.5], ["F", "18f", 0.0327, 0.4415, 0.7424]], "relaxed_in": "r²SCAN", "starting_structure": "a calculated one from the Alexandria database"}, "ground_state": {"method": "r²SCAN", "program": "our DFT code", "energy_above_hull_meV_per_atom": 115, "magnetic_order": "none"}, "notes_on_the_results": {"notes": ["The defect's levels aren't settled, since at a charge of −1 the whole cell rearranged. Started from the same rearrangement, the perfect supercell gains nothing that matters in PBEsol, so the rearrangement is the defect's own, and reaches too far for this cell.", "The study goes on without counting those runs of the defect, so none of the numbers below is settled. That leaves no calculated state at a charge of −1, though one there may be stable. It may lie far lower, so any formation energy below may be far too high, and any charge beyond those that were calculated is a guess. As the Fermi level rises through the gap, the defect's charge goes from +3 to +2, then +1, then 0. (+3/+2) lies 6.37 eV above the valence-band top and 2.66 eV below the conduction-band bottom. (+2/+1) lies 7.74 eV above the valence-band top and 1.30 eV below the conduction-band bottom. (+1/0) lies 8.08 eV above the valence-band top and 0.95 eV below the conduction-band bottom.", "At a charge of +3, it has 6 F at 2.03 to 2.13 Å, and 3 F atoms have moved 0.6 to 0.7 Å towards it. At a charge of +2, with one unpaired electron and 71% of the atoms' spin on one Sc, it has 6 F at 2.19 Å. At a charge of +1, it has 5 F at 2.10 to 2.25 Å, and 2 F atoms have moved 0.9 to 1.2 Å off their sites. At a charge of 0, with one unpaired electron and 60% of the atoms' spin on one Sc, it has 6 F at 2.19 to 2.39 Å, and 2 F atoms have moved 0.7 to 0.9 Å off their sites.", "Formation energy, not settled: −5.95 eV with the Fermi level in mid-gap (−19.51 eV at the valence-band top and 2.68 eV at the conduction-band bottom), under the conditions of growth that favour the defect most, with a chemical potential, counted from the element at 0 K, of 0.00 eV for Sc, in equilibrium with elemental Sc. Under the conditions that favour it least, it costs 13.75 eV more. Where the energy is below zero, the defect would form until it had moved the Fermi level. These energies put the crystal 115 meV per atom above its competing phases of other formulas, so it is taken as level with them, which narrows the chemical potentials' range or fixes them.", "At a charge of +2 the defect can capture a hole from the valence-band top, which frees 6.37 eV. Its luminescence isn't settled, since its levels aren't, so these numbers are only for information. The atoms then move, by 3.3 amu^½ Å in mass-weighted distance, and give 1.85 eV to phonons, so the emission peaks at 4.52 eV. Of that relaxation, 0.74 eV is the correction for the cell's size, mostly for the ions' polarisation beyond it. The motion and its forces are only those within the cell. By the forces that set off that motion, the phonons' mean energy is 53 meV, and so the Huang–Rhys factor is 35. That makes the band 0.74 eV wide at half its height in the cold, and 0.84 eV at 300 K. The two states' parabolas cross 2.8 eV up, which is the classical barrier to capture without light. Any error in HSE06's gap passes into these energies.", "At a charge of −1 at least one starting structure didn't settle, or rearranged the whole cell, and is left out. Where Sc has a partly filled d or f shell, its levels are less sure, since r²SCAN misplaces such a shell. The spin isn't settled, since with two unpaired electrons the charge of +1 lies only about 0.05 eV higher than with none.", "These further numbers aren't settled. A state at a charge of −1 isn't counted, since the whole cell rearranged. If it is counted, then by r²SCAN's own states, at +3, +2, +1, 0 and −1, (+1/−1) lies 1.16 eV below the conduction-band bottom."]}, "run_times": {"this_property": ["Our DFT code, r²SCAN single point (8 atoms, 4×4×4 k-mesh): 4 s on 4 vCPUs (AMD EPYC).", "Our DFT code, HSE06 single point with band energies (8 atoms, 3×3×3 k-mesh, bands at 4 k-points): 77 s on 16 vCPUs (Intel Xeon).", "Our DFT code, r²SCAN single point with band energies (8 atoms, 5×5×5 k-mesh, bands at 4 k-points): 10 s on 4 vCPUs (AMD EPYC).", "Our DFT code, r²SCAN DFPT Γ-point phonons, permittivity and Born charges with their ground state (8 atoms, 4×4×4 k-mesh): 92 s on 16 vCPUs (Intel Xeon).", "pydefect, finite-size charge corrections, 19 runs: 2 to 3 s each on 4 vCPUs, summing to 43 s.", "Its runs, timed or not, include those on the perfect crystal, and any on an element, but not those behind its hull of competing phases."]}}